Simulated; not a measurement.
{"formula": "RbNaTeO4", "space_group": "P6_3", "property": "refractive index and optical absorption", "method": {"name": "r²SCAN by independent particles, moved to HSE06's gap, without excitons, local fields, phonons or spin–orbit coupling", "program": "dft", "known_error": "In our tests on 54 crystals with direct gaps over 1.2 eV, it missed the refractive index measured below the gap by 3% on average, while Abbe numbers were about a quarter too high, and absorption near the edge was often only half the measured."}, "notes": ["If p, d or f levels of Te form a band edge, spin–orbit coupling mixes them, which can brighten a weak or forbidden transition, though not one that parity forbids.", "Coordinates of k are in the reciprocal axes of the conventional cell.", "The remaining notes are on the crystal's structure and ground state.", "The gap in r²SCAN is typically 20 to 30% too narrow, by our tests."], "structure": {"cell": {"a": 5.887, "c": 9.892}, "sites": [["Rb", "2a", 0, 0, 0], ["Na", "2b", "1/3", "2/3", 0.1866], ["Te", "2b", "1/3", "2/3", 0.7837], ["O", "2b", "1/3", "2/3", 0.9669], ["O", "6c", 0.0569, 0.3576, 0.7267]], "relaxed_in": "r²SCAN", "starting_structure": "a calculated one from the Open Quantum Materials Database"}, "values": {"refractive_index_at_long_wavelengths": 1.57, "electronic_permittivity": 2.47, "refractive_index_at_589_nm": 1.59, "refractive_index_at_589_nm_by_polarisation": {"across c": 1.6, "along c": 1.58}, "birefringence_at_long_wavelengths": 0.02, "birefringence_at_589_nm": 0.022, "abbe_number": 35, "onset_of_direct_absorption_at_1_per_μm_eV": 5.15, "onset_above_band_gap_eV": 0.5, "onset_of_direct_absorption_at_10_per_μm_eV": 5.39, "direct_absorption_at_589_nm_per_μm": 0, "efficiency_of_an_ideal_solar_cell_0.5_μm_thick_by_direct_absorption_percent": 0.0}, "ground_state": {"method": "r²SCAN", "program": "dft", "energy_above_hull_meV_per_atom": 74, "magnetic_order": "none"}, "notes_on_the_results": {"notes": ["Every transition is moved up by 1.20 eV, which makes the least direct gap 4.72 eV, as in HSE06. The band gap in HSE06 is 4.64 eV, and without phonons nothing is absorbed between the two.", "The transition across r²SCAN's least direct gap, at a point near k = (0, 0, 0.07), is forbidden or nearly so: its Kane energy 2|p|²/m is under 0.01 eV. The first transition at that point whose mean Kane energy is 1 eV or more lies 0.46 eV higher.", "Direct absorption that is under 1 per μm, but can still matter in a thick piece, begins at the least direct gap of 4.72 eV.", "The polarisations' onsets lie close together: their spread, from where one reaches 1 per μm to where all do, is 0.01 eV.", "Up to 12 eV, the mean ε₂, smoothed by 0.1 eV, has 5 peaks, of which the lowest in energy and the most prominent are 3.2 at 6.5 eV, 1.2 at 8.3 eV, 4.3 at 9.3 eV and 2.3 at 11.7 eV.", "The onsets share the error of HSE06's gap. In our tests on crystals other than halides to which it gave 4 to 6 eV, HSE06 missed 14 measured band gaps by 0.4 eV on average, nearly always too narrow, and 28 edges of absorption by as much, either way."]}, "run_times": {"this_property": ["HSE06 single point with band energies (14 atoms, 32 k-points, bands at 5 k-points): 38 s on 16 vCPUs (Intel Xeon).", "r²SCAN single point with independent-particle optics (14 atoms, 75 k-points, 115 bands, k·p interpolation between the k-points): 78 s on 4 vCPUs (Intel Xeon).", "r²SCAN single point with independent-particle optics (14 atoms, 75 k-points, 1 k-point for the optics, 30 empty bands): 34 s on 4 vCPUs (Intel Xeon).", "Together these used 18 vCPU-minutes."]}}